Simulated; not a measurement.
{"formula": "C12H6CdF2N2O4", "space_group": "C2/c", "property": "phonon spectrum", "method": {"name": "harmonic phonons by finite displacements in r²SCAN+rVV10", "program": "Our DFT code for the forces and phonopy 4.13 for the dynamical matrices, with our own scripts for the force constants, their interpolation and the sums", "known_error": "In our tests of r²SCAN, 11 of 136 crystals with a measured structure had an imaginary mode, and in 7 crystals whose lowest mode was at 20i to 73i cm⁻¹, VASP's lay within 9 cm⁻¹ of it. Those tests had phonopy's usual interpolation, and not this one, which hasn't been tested against measurement. It's least sure for the softest sound waves, which it can make too stiff or too soft, above all in layers, chains or molecules."}, "notes": ["The LO–TO splitting is from Born charges and ε∞ found by perturbation theory in our DFT code with r²SCAN.", "The zone's boundary is listed only where a wave doubles the cell.", "A negative frequency is an imaginary one.", "Wavevectors q are in the reciprocal axes of the conventional cell.", "The remaining notes are on the crystal's structure and ground state.", "The gap in r²SCAN+rVV10 is typically 20 to 30% too narrow, by our tests."], "caution": "Some of these results are doubtful; see the notes after them.", "structure": {"cell": {"a": 15.436, "b": 8.764, "c": 8.989, "beta": 114.13}, "sites": [["Cd", "4e", 0, 0.118, 0.25], ["C", "8f", 0.0718, 0.3129, 0.0118], ["C", "8f", 0.1343, 0.3864, 0.9611], ["C", "8f", 0.1412, 0.1213, 0.6558], ["C", "8f", 0.1915, 0.2829, 0.2677], ["C", "8f", 0.2278, 0.4103, 0.0649], ["C", "8f", 0.2428, 0.1427, 0.7759], ["O", "8f", 0.0831, 0.0817, 0.713], ["O", "8f", 0.1228, 0.1486, 0.508], ["N", "8f", 0.1009, 0.2614, 0.1644], ["H", "8f", -0.0008, 0.292, 0.9282], ["H", "8f", 0.2109, 0.2384, 0.3889], ["H", "8f", 0.2226, 0.0333, 0.9744], ["F", "8f", 0.1028, 0.4316, 0.8051]], "relaxed_in": "r²SCAN+rVV10", "starting_structure": "a measured one from the Crystallography Open Database"}, "values": {"has_imaginary_modes": null, "highest_frequency_cm-1": 3248, "optical_frequencies_at_gamma_cm-1": [28, 45, 46, 55, 63, 83, 84, 91, 93, 94, 100, 101, 112, 114, 115, 116, 120, 128, 130, 138, 144, 149, 150, 155, 159, 161, 174, 177, 177, 179, 191, 215, 216, 221, 226, 234, 235, 235, 237, 245, 246, 259, 260, 394, 394, 400, 402, 412, 417, 423, 424, 457, 457, 460, 461, 513, 517, 518, 522, 538, 538, 539, 543, 581, 582, 584, 589, 690, 692, 692, 694, 701, 701, 704, 707, 794, 794, 795, 797, 800, 801, 801, 807, 904, 904, 905, 907, 959, 960, 962, 965, 967, 968, 970, 973, 975, 976, 981, 988, 1044, 1044, 1045, 1049, 1120, 1121, 1121, 1126, 1170, 1179, 1183, 1187, 1262, 1265, 1269, 1272, 1301, 1302, 1302, 1302, 1338, 1340, 1340, 1340, 1385, 1388, 1392, 1392, 1450, 1454, 1460, 1462, 1472, 1473, 1475, 1478, 1585, 1591, 1595, 1608, 1612, 1616, 1621, 1627, 1632, 1634, 1635, 1663, 3169, 3169, 3169, 3169, 3240, 3240, 3244, 3245, 3246, 3246, 3247, 3247], "frequencies_at_zone_boundary_cm-1": {"q = (1/2, 1/2, 0)": [15, 38, 43, 50, 54, 58, 64, 69, 81, 87, 89, 90, 99, 100, 102, 108, 108, 112, 120, 126, 132, 136, 139, 142, 150, 152, 154, 157, 159, 161, 173, 180, 184, 189, 212, 216, 221, 222, 225, 231, 236, 249, 250, 254, 255, 256, 395, 396, 400, 401, 419, 419, 420, 420, 457, 458, 460, 461, 515, 516, 519, 520, 536, 538, 541, 543, 581, 582, 586, 588, 690, 691, 692, 694, 702, 702, 706, 707, 794, 794, 796, 797, 801, 802, 804, 806, 904, 904, 906, 907, 958, 959, 964, 964, 968, 970, 970, 971, 975, 976, 985, 985, 1044, 1045, 1046, 1047, 1120, 1121, 1123, 1124, 1173, 1173, 1185, 1189, 1261, 1267, 1268, 1272, 1300, 1301, 1302, 1303, 1338, 1339, 1340, 1340, 1383, 1386, 1397, 1403, 1452, 1454, 1460, 1461, 1472, 1473, 1476, 1476, 1588, 1588, 1595, 1608, 1614, 1615, 1620, 1628, 1633, 1633, 1637, 1664, 3169, 3169, 3170, 3170, 3240, 3240, 3244, 3244, 3247, 3247, 3247, 3247], "q = (1, 0, 1/2)": [23, 23, 48, 48, 65, 65, 74, 74, 79, 79, 93, 93, 101, 101, 105, 105, 118, 118, 129, 129, 139, 139, 142, 142, 146, 146, 154, 154, 160, 160, 177, 177, 185, 185, 211, 211, 220, 220, 222, 222, 241, 241, 244, 244, 262, 262, 396, 396, 401, 401, 419, 419, 421, 421, 456, 456, 462, 462, 516, 516, 520, 520, 538, 538, 542, 542, 582, 582, 586, 586, 690, 690, 693, 693, 701, 701, 707, 707, 793, 793, 798, 798, 803, 803, 804, 804, 904, 904, 907, 907, 959, 959, 964, 964, 969, 969, 971, 971, 973, 973, 986, 986, 1044, 1044, 1047, 1047, 1120, 1120, 1124, 1124, 1177, 1177, 1184, 1184, 1265, 1265, 1269, 1269, 1301, 1301, 1302, 1302, 1338, 1338, 1340, 1340, 1384, 1384, 1398, 1398, 1452, 1452, 1461, 1461, 1472, 1472, 1477, 1477, 1589, 1589, 1608, 1608, 1615, 1615, 1626, 1626, 1634, 1634, 1649, 1649, 3169, 3169, 3170, 3170, 3240, 3240, 3244, 3244, 3246, 3246, 3247, 3247], "q = (0, 0, 1/2)": [26, 26, 41, 41, 45, 45, 58, 58, 70, 70, 95, 95, 102, 102, 111, 111, 117, 117, 126, 126, 132, 132, 142, 142, 146, 146, 151, 151, 166, 166, 177, 177, 187, 187, 212, 212, 224, 224, 235, 235, 238, 238, 244, 244, 261, 261, 397, 397, 398, 398, 417, 417, 421, 421, 457, 457, 461, 461, 514, 514, 521, 521, 536, 536, 542, 542, 582, 582, 588, 588, 692, 692, 692, 692, 701, 701, 707, 707, 793, 793, 797, 797, 799, 799, 806, 806, 904, 904, 907, 907, 959, 959, 963, 963, 968, 968, 970, 970, 976, 976, 986, 986, 1044, 1044, 1048, 1048, 1121, 1121, 1123, 1123, 1175, 1175, 1186, 1186, 1264, 1264, 1272, 1272, 1300, 1300, 1304, 1304, 1339, 1339, 1340, 1340, 1386, 1386, 1396, 1396, 1454, 1454, 1462, 1462, 1473, 1473, 1477, 1477, 1594, 1594, 1604, 1604, 1618, 1618, 1627, 1627, 1634, 1634, 1650, 1650, 3169, 3169, 3169, 3169, 3240, 3240, 3244, 3244, 3246, 3246, 3247, 3247], "q = (1/2, 1/2, 1/2)": [26, 36, 46, 50, 59, 60, 66, 70, 74, 78, 90, 91, 97, 99, 103, 104, 113, 116, 121, 126, 133, 137, 140, 141, 148, 152, 154, 157, 162, 170, 174, 180, 182, 188, 214, 216, 218, 220, 227, 230, 240, 242, 243, 249, 258, 260, 393, 396, 398, 405, 414, 417, 421, 425, 459, 459, 460, 460, 516, 517, 517, 519, 536, 539, 540, 543, 580, 583, 585, 589, 691, 692, 692, 693, 701, 703, 705, 707, 794, 795, 795, 798, 799, 802, 804, 805, 902, 905, 907, 907, 958, 959, 963, 964, 968, 970, 970, 971, 974, 976, 985, 985, 1044, 1045, 1045, 1049, 1120, 1122, 1122, 1124, 1174, 1178, 1183, 1187, 1264, 1265, 1269, 1271, 1300, 1301, 1302, 1303, 1339, 1339, 1340, 1340, 1380, 1390, 1393, 1398, 1453, 1453, 1459, 1464, 1472, 1473, 1476, 1478, 1586, 1595, 1609, 1610, 1615, 1617, 1623, 1627, 1634, 1635, 1645, 1649, 3169, 3169, 3170, 3170, 3240, 3240, 3244, 3244, 3246, 3246, 3247, 3248], "q = (1, 0, 0)": [29, 39, 41, 41, 43, 73, 73, 78, 79, 84, 85, 89, 94, 100, 107, 108, 112, 118, 121, 123, 137, 140, 145, 146, 146, 150, 158, 159, 162, 170, 173, 177, 183, 185, 208, 209, 217, 220, 221, 224, 234, 244, 250, 255, 256, 256, 394, 398, 401, 403, 413, 419, 420, 424, 456, 456, 461, 464, 515, 517, 519, 521, 535, 541, 541, 542, 582, 583, 585, 586, 691, 692, 692, 694, 700, 701, 704, 711, 792, 795, 797, 799, 801, 803, 803, 808, 904, 904, 905, 909, 957, 961, 962, 965, 970, 970, 970, 971, 972, 977, 981, 988, 1043, 1045, 1046, 1047, 1120, 1121, 1123, 1124, 1170, 1179, 1179, 1191, 1261, 1267, 1268, 1272, 1299, 1299, 1303, 1303, 1338, 1338, 1340, 1340, 1380, 1389, 1389, 1418, 1452, 1454, 1460, 1461, 1472, 1474, 1474, 1479, 1586, 1590, 1592, 1612, 1615, 1616, 1617, 1628, 1632, 1636, 1636, 1661, 3169, 3169, 3169, 3170, 3240, 3240, 3244, 3244, 3246, 3246, 3247, 3247]}, "dispersion_cm-1": {"(ζ, 0, 0)": {"ζ = 0": [0, 0, 0, 28, 45, 46, 55, 63, 83, 84, 91, 93, 94, 100, 104, 112, 114, "…", 3245, 3246, 3247, 3247, 3247], "ζ = 1/2*": [23, 31, 36, 44, 56, 61, 66, 67, 80, 86, 88, 89, 96, 99, 101, "…", 3244, 3244, 3246, 3247, 3247, 3247], "ζ = 1": [29, 39, 41, 41, 43, 73, 73, 78, 79, 84, 85, 89, 94, 100, 107, "…", 3244, 3246, 3247, 3247, 3247]}, "(0, ζ, 0)": {"ζ = 0": [0, 0, 0, 28, 45, 47, 55, 63, 83, 84, 93, 94, 94, 100, 101, 112, 114, "…", 3245, 3246, 3247, 3247, 3247], "ζ = 1/3*": [-9, 29, 37, 37, 48, 54, 58, 65, 76, 85, 92, 94, 95, 98, 101, "…", 3245, 3246, 3247, 3247, 3247], "ζ = 1/2*": [4, 38, 44, 47, 52, 59, 61, 67, 75, 78, 89, 94, 96, 100, 105, "…", 3244, 3246, 3247, 3247, 3247], "ζ = 1": [29, 39, 41, 41, 43, 73, 73, 78, 79, 84, 85, 89, 94, 100, 107, "…", 3244, 3246, 3247, 3247, 3247]}, "(0, 0, ζ)": {"ζ = 0": [0, 0, 0, 28, 45, 46, 55, 63, 83, 90, 91, 93, 94, 100, 102, 112, 114, "…", 3245, 3246, 3246, 3247, 3247], "ζ = 1/6": [-4, 17, 33, 35, 43, 48, 52, 62, 75, 89, 90, 96, 97, 97, 103, "…", 3244, 3246, 3246, 3247, 3247], "ζ = 1/4*": [4, 26, 37, 40, 48, 49, 51, 63, 68, 87, 89, 96, 97, 100, 104, "…", 3244, 3244, 3246, 3246, 3247, 3247], "ζ = 1/2": [26, 26, 41, 41, 45, 45, 58, 58, 70, 70, 95, 95, 102, 102, 111, 111, 117, 117, 126, 126, 132, 132, 142, 142, 146, 146, 151, 151, 166, 166, "…", 3169, 3169, 3240, 3240, 3244, 3244, 3246, 3246, 3247, 3247]}}, "density_of_states": {"bin_width_cm-1": 200, "percent_of_modes": [21, 9, 13, 8, 12, 7, 9, 7, 6, 0, 0, 0, 0, 0, 0, 2, 5], "percent_imaginary": "<0.1"}, "mean_frequency_cm-1": null, "zero_point_energy_meV_per_atom": null, "vibrational_entropy_J_per_K_mol_atoms": null, "isochoric_heat_capacity_J_per_K_mol_atoms": null}, "ground_state": {"method": "r²SCAN+rVV10", "program": "our DFT code", "energy_above_hull_meV_per_atom": 282, "magnetic_order": "none"}, "notes_on_the_results": {"notes": ["The force constants are from frozen waves at 6 distinct wavevectors, on a superlattice that is at least 17 Å across. One more wave was calculated, where the interpolation was imaginary.", "For the interpolation, each force constant, apart from the dipoles' part, which is summed by Ewald's method, is shared among its pair's periodic images, with weights that fall as the seventh power of their distance, and the shares are then adjusted to meet Born and Huang's conditions of rotational invariance and zero stress. That leaves the modes at the superlattice's own wavevectors as they were calculated.", "Calculated apart, the lowest mode is 4i cm⁻¹ at q = (0, 0, 1/6), where the interpolation gives 5i.", "It isn't settled whether any mode is imaginary. The lowest calculated mode is 4i cm⁻¹ at q = (0, 0, 1/6). That mode's stiffness is within the calculation's noise of zero. It has 34% of its kinetic energy on C, 29% on Cd, 17% on O and 13% on F, and moves the atoms mostly along b.", "The optical frequencies at Γ are without the shift of the longitudinal modes, which takes none above the highest.", "The sums over the modes don't count as values, since they need every mode to be real, which is in doubt. With every imaginary mode taken as a real one of the same size, the sums over the zone give a mean frequency of 926 cm⁻¹, a zero-point energy of 172.1 meV per atom, and at 298 K an entropy of 12.7 and a heat capacity of 11.1 J/(K·mol of atoms). The lowest gap in the spectrum runs from 192 to 208 cm⁻¹.", "The dispersion's lines are in the reciprocal axes of the conventional cell, and run from Γ up to the wave that doubles the primitive cell. A point with * is interpolated, which is least sure for the lowest branches, and can make a real mode imaginary, or an imaginary one real. At ζ = 0 the longitudinal modes have their shift for that direction. A mode with * that lies below the lowest calculated one may be the interpolation's own error. Here the interpolation may well make the lowest modes too soft. Only the lowest and the highest modes are listed, and … stands for the rest.", "The remaining notes are on the crystal's structure and ground state.", "Its volume ends 6% smaller and its cell's b ends 7% shorter than in the measured structure from which it began."]}, "run_times": {"this_property": ["Our DFT code, r²SCAN+rVV10 single point, 410 runs: from 15 s (54 atoms, 48 k-points) to 5.6 min (324 atoms, 9 k-points) on 16 vCPUs, summing to 5.8 h.", "Our DFT code, r²SCAN DFPT permittivity and Born charges with their ground state (54 atoms, 3×3×3 k-mesh, further k-points of its own for the field's response): 24 s on 16 vCPUs (AMD EPYC).", "phonopy, phonon spectrum and thermal properties from given force constants (54 atoms): 2.3 min on 4 vCPUs (Intel Xeon).", "phonopy, phonon spectrum and thermal properties from given force constants (54 atoms): 6.3 min on 1 vCPU (Intel Xeon).", "phonopy, phonon density of states from given force constants (54 atoms): 1.9 min on 1 vCPU (Intel Xeon).", "phonopy, phonon dispersion from given force constants (54 atoms): 4 s on 1 vCPU (Intel Xeon).", "Together these used 94 vCPU-hours."]}}